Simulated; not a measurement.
{"formula": "Ca4CrCo2C5", "space_group": "C2/m", "property": "magnetic ground state among collinear orders", "method": {"name": "r²SCAN", "program": "dft", "known_error": "On metals of V to Ni other than oxides and halides in our tests, it told rightly whether a magnet has a net moment or is an antiferromagnet in 82 of 96, made strong magnets' net moments 14% too large on average, and gave moments to 13 of 22 that have no magnetic order. Its competing phases and elements may have used any of our builds. Put on one zero, their energies agreed within 0.13 meV per atom in nine of ten, but about one magnetic run in fifty ended in another state."}, "notes": ["The moments are spins alone, and a site's is that within a sphere whose radius is about 0.4 of its atom's shortest bond.", "A label such as C1 counts that element's sites, in the structure's order.", "r²SCAN puts the magnetic metals Cr, Fe and Co too low in energy beside many of their compounds, so one that has been made can seem unstable, most of all where that element is among its competing phases.", "Plain r²SCAN's moments in the antiferromagnetic metals that we tested were about right where the measured ones are large, but 1 to 2 μB too high where those are about 2 μB or less. Plain r²SCAN also gives moments, small or large, to many metals that have no magnetic order."], "caution": "Some of these results are doubtful; see the notes after them.", "structure": {"cell": {"a": 11.077, "b": 3.885, "c": 9.767, "beta": 112.49}, "sites": [["Ca", "4i", 0.1017, 0, 0.3984], ["Ca", "4i", 0.2482, 0, 0.8322], ["Cr", "2a", 0, 0, 0], ["Co", "4i", 0.4592, 0, 0.1619], ["C", "2b", 0, 0.5, 0], ["C", "4i", 0.3271, 0, 0.3884], ["C", "4i", 0.3979, 0, 0.3087]], "relaxed_in": "r²SCAN", "starting_structure": "a calculated one, made by putting other elements into a structure from the Materials Project or the Crystallography Open Database and relaxing it with the learned potential PET-OMat"}, "values": {"magnetic_order": "antiferromagnetic", "kind_of_order_is_decided_in_this_method": false, "net_moment_μB_per_formula_unit": 0.0, "site_moments_μB": {"Cr": [2.53, -2.53], "Co": [0.36, -0.36], "C1": [0.12, -0.12]}, "list_of_orders": [{"order": "the ground state's order (spins opposed in none of the Cr–Cr pairs at 3.89 Å, none at 5.87 Å and all at 9.40 Å)", "energy_meV_per_magnetic_atom": -2.7}, {"order": "parallel spins", "energy_meV_per_magnetic_atom": 0}, {"order": "parallel spins with other moments on Co", "energy_meV_per_magnetic_atom": 5.0}, {"order": "spins opposed in none of the Cr–Cr pairs at 3.89 Å, all at 5.87 Å and all at 9.40 Å", "energy_meV_per_magnetic_atom": 22}, {"order": "spins opposed in all of the Cr–Cr pairs at 3.89 Å, half at 5.87 Å and half at 9.40 Å", "energy_meV_per_magnetic_atom": 37}]}, "ground_state": {"method": "r²SCAN", "program": "dft", "energy_above_hull_meV_per_atom": 108}, "notes_on_the_results": {"notes": ["By their coarse meshes of k-points, the list's energies can be several meV off.", "The magnetic order is undecided, since the lowest states are too close to rank with confidence. One of them has a net moment of 4.3 μB per formula unit, and the values are for another. Spins are parallel out to 8.04 Å, and opposed in all of the Cr–Cr pairs at 9.41 Å and in all at 9.77 Å. The spins form alternating (001) layers, 9.0 Å apart.", "This is the lowest state found from 15 collinear starts. The list's distances and energies, per Cr, are from rougher runs with fewer k-points, on the structure relaxed from parallel spins. With the two compared states relaxed and with the full k-points, this state lies 1.5 meV per Cr below parallel spins. The list leaves out further states, from +9.7 up."]}}